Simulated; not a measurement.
{"formula": "YNbO2(TeO3)2", "space_group": "Cmce", "property": "band gap", "method": {"name": "HSE06, without phonons or spin–orbit coupling, but for the values that name the coupling", "program": "dft"}, "notes": ["The change that spin–orbit coupling makes to the gap is from HSE06 made self-consistent with it.", "Coordinates of k are in the reciprocal axes of the conventional cell."], "values": {"band_gap_eV": 4.01, "gap_type": "indirect", "valence_top_at": "Γ", "conduction_bottom_at": "zone-boundary point k = (0, 1, 0)", "least_direct_gap_eV": 4.08, "least_direct_gap_at": "Γ", "band_gap_with_spin_orbit_eV": 3.99, "least_direct_gap_with_spin_orbit_eV": 4.07}, "structure": {"cell": {"a": 7.616, "b": 8.015, "c": 21.968}, "sites": [["Y", "8d", 0.2476, 0, 0], ["Nb", "8e", 0.25, 0.0043, 0.25], ["Te", "8f", 0, 0.1781, 0.1307], ["Te", "8f", 0, 0.1922, 0.3936], ["O", "8e", 0.25, 0.2793, 0.25], ["O", "8f", 0, 0.0153, 0.5645], ["O", "8f", 0, 0.0289, 0.2703], ["O", "8f", 0, 0.0707, 0.0555], ["O", "16g", 0.1858, 0.0403, 0.1605], ["O", "16g", 0.1902, 0.2424, 0.9432]], "relaxed_in": "r²SCAN", "starting_structure": "a calculated one from the Materials Project"}, "ground_state": {"method": "r²SCAN", "program": "dft", "energy_above_hull_meV_per_atom": 0, "band_gap_eV": 2.98, "band_gap_with_spin_orbit_eV": 2.97, "magnetic_order": "none"}, "notes_on_the_results": {"on_the_method": {"known_error": "In our tests on 35 oxides of early transition metals to which it gave over 4 eV, HSE06's gap was always wider than the measured one, mostly an edge of absorption, by 1.0 eV on average."}}, "run_times": {"this_property": ["HSE06 single point with band energies (48 atoms, 16 k-points, bands at 2 k-points): 72 s on 32 vCPUs (AMD EPYC).", "HSE06 single point with band energies (48 atoms, 9 k-points, bands at 1 k-point): 46 s on 16 vCPUs (AMD EPYC).", "HSE06+SOC single point with band energies (48 atoms, 9 k-points, bands at 1 k-point): 4.5 min on 32 vCPUs (AMD EPYC).", "Together these used 3.2 vCPU-hours."]}}